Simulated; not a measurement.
{"formula": "Pb2MnF11", "space_group": "Ibam", "property": "altermagnetism and spin splitting", "method": {"name": "r²SCAN", "program": "dft", "known_error": "Its classing of a given order agreed with a second analysis for all 137 antiferromagnets in our tests, so it is as sure as the calculated order and structure."}, "notes": ["These values belong to the calculated collinear order, which may well not be the real one, and another order would have others.", "The values leave out spin–orbit coupling.", "The remaining notes are on the crystal's structure and ground state.", "r²SCAN can choose the wrong magnetic order, or give one to a crystal that really has none."], "caution": "The crystal's structure or ground state is in some doubt; see the notes after the results.", "structure": {"cell": {"a": 7.971, "b": 10.098, "c": 10.088}, "sites": [["Pb", "8j", 0.1053, 0.3065, 0], ["Mn", "4a", 0, 0, 0.25], ["F", "4d", 0.5, 0, 0], ["F", "8j", 0.159, 0.7042, 0], ["F", "16k", 0.0484, 0.1258, 0.1259], ["F", "16k", 0.1973, 0.3753, 0.1729]], "relaxed_in": "r²SCAN", "starting_structure": "a calculated one from the Alexandria database"}, "values": {"is_altermagnet": false, "largest_spin_moment_within_a_sphere_μB": 3.19}, "ground_state": {"method": "r²SCAN", "program": "dft", "energy_above_hull_meV_per_atom": 165, "magnetic_order": "antiferromagnetic"}, "notes_on_the_results": {"notes": ["In the calculated order, spins are opposed in all of the Mn–Mn pairs at 5.04 Å and in all at 6.43 Å. The real crystal's pattern can be another.", "It isn't an altermagnet, since an inversion takes one spin's atoms to the other's, which makes the two spins' bands the same at every k-point. None of the orders that were searched is one.", "The remaining notes are on the crystal's structure and ground state.", "Without a U, the gap in r²SCAN of a compound with moments on an open d shell can be several times too narrow."]}}